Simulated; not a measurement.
{"material": "amorphous In₆₂Ge₂₅Al₈Sn₅ oxide", "family": "amorphous oxide semiconductors", "design": {"base": "In", "second": "Sn", "second_percent": 5, "third": "Al", "third_percent": 8, "fourth": "Ge", "fourth_percent": 25}, "nominal_atomic_percent": {"Al": 3.02, "Ge": 9.43, "In": 23.4, "O": 62.26, "Sn": 1.89}, "method": "The learned potential PET-MAD-S 1.6 cooled 6 melts of about 98 atoms (starting temperature 3400 to 4100 K) at 74 to 89 K/ps, with its pressure corrected to DFT's, to 45% of their starting temperature, and then to 300 K in a few ps. r²SCAN+rVV10 then relaxed each glass's atoms and volume at 0 K. Springs kept the hot anions from pairing. So fast a quench leaves more disorder than a real glass has, and the composition may really crystallise or unmix. VASP then calculated the cells in r²SCAN+rVV10 at one k-point, without spin. A cell counts as relaxed if no force is over 0.15 eV/Å. A learned potential proposes how the ions follow a strain or a field, and directions in which it slides are pinned. That can leave one cell's modulus a fifth too high. The moduli are Voigt's averages, an upper bound. Neighbours are counted within 1.32 times the cation's usual distance to its three nearest anions, and their means are over the cations. The mean bond length averages each kind of bond's median. The formation energy is from the elements' crystals and molecules, whose runs had their own cutoff and k-meshes, with no correction. The electrons' responses are plain r²SCAN's. The spectrum is of independent electrons on a finer mesh, with the empty bands raised by HSE06's shift. Tauc's line is fitted where α is 30,000 to 200,000 per cm, and no gap is given where it ends well below the cells' lowest transitions. The index is at 633 nm, from ε∞ in a finite field, with that spectrum's dispersion.", "check_against_measurements": {"summary": "Against measurements on dense films and bulk glasses of oxides and oxynitrides, this method's mean error, and its root-mean-square error in a change, were: density 1% low and 5% (45 cases); Young's modulus 18% low and 21% (29 cases); index 1% high and 3% (34 cases); dielectric constant κ 3% low and 37% (76 cases); Tauc gap 13% low and 23% (31 cases, and 1 with no value). Over amorphous materials of all sorts, they were 1% high and 2% for 50 bond lengths, and 1% high and 13% for 53 coordination numbers. No formation energy or thermal conductivity was compared.", "properties": {"density": {"bar": "met", "least_change_taken_as_resolved": "12%"}, "Young's modulus": {"bar": "missed, with an error in a change of 21% (23% among films), against a bar of 11% and 64% for predicting no change", "least_change_taken_as_resolved": "26%"}, "refractive index": {"bar": "missed, with an error in a change of 4.1% among films, against a bar of 3.5% and 19% for predicting no change", "least_change_taken_as_resolved": "7%"}, "dielectric constant κ": {"bar": "missed, with an error in a change of 37% (45% among films), against a bar of 15% and 90% for predicting no change", "least_change_taken_as_resolved": "57%"}, "mean bond length": {"bar": "missed, with an error in a change of 2.7% among films, against a bar of 2% and 22% for predicting no change", "least_change_taken_as_resolved": "4%"}, "mean coordination number": {"bar": "missed, with an error in a change of 13% (15% among films), against a bar of 10% and 69% for predicting no change", "least_change_taken_as_resolved": "17%"}}}, "density_g_per_cm3": {"mean": 6.055, "standard_error": 0.034, "cells": 6}, "youngs_modulus_gpa": {"mean": 105.299, "standard_error": 3.838, "cells": 6}, "refractive_index": {"mean": 2.004, "standard_error": 0.003, "cells": 4}, "static_dielectric_constant": {"mean": 13.837, "standard_error": 0.202, "cells": 4}, "mean_coordination": {"mean": 5.35, "standard_error": 0.055, "cells": 6}, "mean_bond_length_angstrom": {"mean": 2.054, "standard_error": 0.003, "cells": 6}, "formation_energy_ev_per_atom": {"mean": -1.885, "standard_error": 0.003, "cells": 6}, "reuss_lower_bound_on_youngs_modulus_gpa": 99.129, "neighbours": {"Al": {"O": {"number": 4.556, "median_distance_angstrom": 1.81}}, "Ge": {"O": {"number": 4.536, "median_distance_angstrom": 1.794}}, "In": {"O": {"number": 5.746, "median_distance_angstrom": 2.161}}, "O": {"Al": {"number": 0.223, "median_distance_angstrom": 1.81}, "Ge": {"number": 0.69, "median_distance_angstrom": 1.794}, "In": {"number": 2.155, "median_distance_angstrom": 2.161}, "Sn": {"number": 0.174, "median_distance_angstrom": 2.068}}, "Sn": {"O": {"number": 5.818, "median_distance_angstrom": 2.068}}}, "notes_on_the_results": {"remarks": ["HSE06's highest filled and lowest empty levels at Γ, which may be a defect's, lie 2.59, 2.68, 2.40, 2.50 eV apart in the cells. It puts the six levels on each side of the gap 1.14 eV further apart, on average, than r²SCAN does.", "No Tauc gap is given, since the fitted line ends below the cells' lowest transitions.", "The cells' own indices are 1.999, 1.999, 2.011, 2.009, and those cells' mean density is 6.098 g/cm³."]}, "run_times": ["melt and quench on the learned potential PET-MAD-S 1.6 (with VASP's single points, to correct its pressure), 6 runs (98 to 101 atoms): 2,268 to 8,767 s each on 16 vCPUs (AMD EPYC, Intel Xeon).", "r²SCAN+rVV10 relaxation in VASP, 6 runs (98 to 101 atoms): 630 to 1,789 s each on 16 vCPUs (AMD EPYC).", "r²SCAN response to a field in VASP, 4 runs (98 to 101 atoms): 1,297 to 5,086 s each on 16 vCPUs (AMD EPYC, Intel Xeon).", "r²SCAN+rVV10 force constants in VASP, 4 runs (98 to 101 atoms): 1,150 to 1,986 s each on 16 vCPUs (AMD EPYC).", "r²SCAN+rVV10 elastic constants in VASP, 6 runs (98 to 101 atoms): 2,087 to 3,332 s each on 16 vCPUs (AMD EPYC).", "HSE06 levels in VASP, 4 runs (98 to 101 atoms): 205 to 350 s each on 16 vCPUs (AMD EPYC, Intel Xeon).", "r²SCAN optical spectrum in VASP, 4 runs (98 to 101 atoms): 1,322 to 4,182 s each on 16 vCPUs (AMD EPYC)."]}